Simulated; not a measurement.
{"formula": "CaMg3Rh2", "space_group": "P6/mmm", "property": "plasma frequency and Fermi velocity", "method": {"name": "r²SCAN", "program": "The DFT code and BoltzTraP2 26.3.1", "known_error": "In our tests on 28 metals, its plasma frequencies missed the measured ones by 13% in the median and were mostly too high, most of all in the magnets Fe and FeSn, at 1.7 and 2.6 times the measured."}, "notes": ["BoltzTraP2 interpolated the bands from 2325 irreducible k-points. The sums over the Fermi surface are at 300 K, without spin–orbit coupling. The plasma frequency is Drude's, unscreened. All electrons are taken to have one mean free path λ, which isn't calculated. Correlations that make electrons heavier are left out."], "structure": {"cell": {"a": 9.859, "c": 4.248}, "sites": [["Ca", "1a", 0, 0, 0], ["Ca", "2d", "1/3", "2/3", 0.5], ["Mg", "3f", 0.5, 0, 0], ["Mg", "6k", 0.2908, 0, 0.5], ["Rh", "6l", 0.1828, 0.3656, 0]], "relaxed_in": "r²SCAN", "starting_structure": "a calculated one from the Alexandria database"}, "values": {"plasma_frequency_eV": 3.97, "rms_fermi_velocity_1e5_m_per_s": 5.36, "resistivity_times_mean_free_path_1e-16_ohm_m2": 18.1, "lowest_plasma_frequency_eV": 2.93, "highest_plasma_frequency_eV": 5.48, "resistivity_times_mean_free_path_along_best_axis_1e-16_ohm_m2": 10.7, "resistivity_times_mean_free_path_along_worst_axis_1e-16_ohm_m2": 27.6}, "ground_state": {"method": "r²SCAN", "program": "dft", "energy_above_hull_meV_per_atom": 49, "magnetic_order": "none"}, "notes_on_the_results": {"notes": ["The plasma frequency is 2.93 eV in the ab plane and 5.48 along c, with a root mean square of 3.97. On their own k-mesh, these sums have 0.42 states per eV and atom at the Fermi level.", "The resistivity times λ is 27.6 × 10⁻¹⁶ Ω m² in the ab plane and 10.7 along c, with a harmonic mean of 18.1."]}, "run_times": {"this_property": ["r²SCAN single point with band energies, 13 runs (18 atoms, 144 k-points): from 9 s (bands at 30 k-points) to 81 s (bands at 775 k-points) on 16 vCPUs, summing to 6.2 min.", "BoltzTraP2, band interpolation and Boltzmann transport, 6 runs (18 atoms): from 3 s (8 bands, 30 irreducible k-points) to 48 s (9 bands, 2,325 irreducible k-points) on 4 vCPUs (Intel Xeon), summing to 75 s.", "Together these used 1.7 vCPU-hours."]}}